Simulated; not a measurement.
{"formula": "MgMoF5", "space_group": "P2_1/c", "property": "refractive index and optical absorption", "method": {"name": "r²SCAN+U by independent particles, moved to HSE06's gap, without excitons, local fields, phonons or spin–orbit coupling", "program": "dft", "known_error": "We have no test on magnets, and in our tests on 54 other crystals with direct gaps over 1.2 eV, it missed the refractive index measured below the gap by 3% on average."}, "notes": ["In a magnet one shift for all transitions is crude, and those within an ion's own shell, which colour many such crystals, are missing.", "The onsets share the error of HSE06's gap. In our one test on a magnet of a 4d or 5d metal HSE06's gap was about 2 eV wider than the measured one, and in 44 magnetic insulators of 3d metals it missed by 0.7 eV on average.", "Coordinates of k are in the reciprocal axes of the conventional cell.", "The remaining notes are on the crystal's structure and ground state.", "The gap in r²SCAN+U may be too narrow, but a U on Mo or W can also open a gap in a crystal that is really a metal.", "r²SCAN+U can choose the wrong magnetic order, or give one to a crystal that really has none."], "caution": "Some of these results are doubtful; see the notes after them.", "values": {"refractive_index_at_long_wavelengths": 1.52, "electronic_permittivity": 2.33, "refractive_index_at_589_nm": 1.54, "refractive_index_at_589_nm_by_polarisation": {"nearly perpendicular to the bc plane": 1.53, "at 5° from c": 1.54, "along b": 1.55}, "birefringence_at_long_wavelengths": 0.013, "birefringence_at_589_nm": 0.013, "abbe_number": 57, "onset_of_direct_absorption_at_1_per_μm_eV": 4.52, "onset_above_band_gap_eV": 0.56, "onset_of_direct_absorption_at_10_per_μm_eV": 7.93, "direct_absorption_at_589_nm_per_μm": 0, "efficiency_of_an_ideal_solar_cell_0.5_μm_thick_by_direct_absorption_percent": 0.0}, "structure": {"cell": {"a": 5.073, "b": 10.119, "c": 7.653, "beta": 108.72}, "sites": [["Mg", "4e", -0.0239, -0.0078, 0.2845], ["Mo", "4e", 0.3959, 0.2407, 0.1319], ["F", "4e", 0.073, 0.1139, 0.1179], ["F", "4e", 0.1438, 0.1019, 0.5101], ["F", "4e", 0.2623, 0.6394, 0.8284], ["F", "4e", 0.3662, 0.586, 0.2499], ["F", "4e", 0.3492, 0.166, 0.8672]], "relaxed_in": "r²SCAN+U (U = 2.7 eV on Mo)", "starting_structure": "a calculated one from the Alexandria database"}, "ground_state": {"method": "r²SCAN+U", "program": "dft", "energy_above_hull_meV_per_atom": 75, "magnetic_order": "ferromagnetic", "kind_of_order_is_decided_in_this_method": false}, "notes_on_the_results": {"notes": ["Every transition is moved up by 0.02 eV, which makes the least direct gap 4.00 eV, as in HSE06. The band gap in HSE06 is 3.96 eV, and without phonons nothing is absorbed between the two.", "The transition across r²SCAN+U's least direct gap, at the zone-boundary point k = (0.5, 0, 0), is forbidden or nearly so: its Kane energy 2|p|²/m is under 0.01 eV. No transition at that point up to 3.0 eV higher has a mean Kane energy of 1 eV.", "Direct absorption that is under 1 per μm, but can still matter in a thick piece, begins at the least direct gap of 4.00 eV.", "Some polarisation reaches 1 per μm at 4.24 eV, but from 6.17 to 7.12 eV none does, and only at 7.51 eV do they all. The first polarisation lies along c and the last nearly perpendicular to the bc plane, 88° apart. In between, the strongest absorption falls back to 0.25 per μm, at 6.29 eV.", "Up to 11 eV, the mean ε₂, smoothed by 0.1 eV, has peaks of 0.19 at 4.7 eV and 3.0 at 10.0 eV.", "A weaker band lies below the main absorption, and the onset at 1 per μm may be either's.", "The remaining notes are on the crystal's structure and ground state.", "Another structure of this formula, one from the Materials Project in space group C2/c, lies 5 meV per atom below the crystal.", "The magnetic order is undecided, since the lowest states are too close to rank with confidence.", "The gap depends on the order: in r²SCAN+U and on the same k-points, another state, with opposed spins and no net moment, has a gap that is 0.08 eV wider."]}, "run_times": {"this_property": ["HSE06 single point with band energies (28 atoms, 18 k-points, bands at 7 k-points, spin-polarised): 48 s on 16 vCPUs (AMD EPYC).", "PBEsol+U single point (28 atoms, 6 k-points, spin-polarised): 11 s on 4 vCPUs (AMD EPYC).", "HSE06 single point (28 atoms, 18 k-points, spin-polarised): 35 s on 16 vCPUs (AMD EPYC).", "r²SCAN+U single point with independent-particle optics (28 atoms, 144 k-points, 225 bands, k·p interpolation between the k-points, spin-polarised): 2.2 min on 16 vCPUs (AMD EPYC).", "r²SCAN+U single point with independent-particle optics (28 atoms, 144 k-points, 1 k-point for the optics, 68 empty bands, spin-polarised): 78 s on 16 vCPUs (AMD EPYC).", "Together these used 78 vCPU-minutes."]}}